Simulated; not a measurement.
{"formula": "Ce2Pt4Si2P", "space_group": "Cm", "property": "Bader charges", "method": {"name": "r²SCAN, with Bader's analysis of the density", "program": "our DFT code", "known_error": "In our tests on over 100 crystals, our DFT code's and VASP's mean charges of an element differed by 0.01 e in the median, and by about 0.3 e at most, in perchlorates, where our DFT code's match a calculation with all the electrons."}, "notes": ["Sites are numbered by element in the order of the structure's list, and are given only where an element's atoms differ by 0.05 e or more.", "A Bader charge is not an oxidation state: in a salt it's usually smaller, and in an alloy it also counts how the atoms share the space.", "Our own script averages the atoms' charges, and gives any maximum of the density on a bond between two like atoms of a non-metal or metalloid to those atoms.", "Electrons between the atoms, as in an electride, count as an atom's unless the density has a maximum there.", "The values leave out spin–orbit coupling.", "The remaining notes are on the crystal's structure and ground state.", "r²SCAN leaves the 4f electron of trivalent Ce at the Fermi level, which can make an insulator a metal. A partly filled 4f shell has several states in r²SCAN, and a calculation can end in one that is up to 0.1 eV per atom above the lowest.", "r²SCAN can give a metal moments that are too large, or that the real one lacks, and can choose the wrong order."], "structure": {"cell": {"a": 19.688, "b": 4.19, "c": 8.415, "beta": 102.34}, "sites": [["Ce", "2a", 0, 0, 0], ["Ce", "2a", 0.0021, 0, 0.5013], ["Ce", "2a", 0.2615, 0, 0.631], ["Ce", "2a", 0.2645, 0, 0.1322], ["Pt", "2a", 0.1333, 0, 0.2958], ["Pt", "2a", 0.1329, 0, 0.8375], ["Pt", "2a", 0.4373, 0, 0.2215], ["Pt", "2a", 0.4368, 0, 0.7159], ["Pt", "2a", 0.6304, 0, 0.0653], ["Pt", "2a", 0.6305, 0, 0.5653], ["Pt", "2a", 0.8258, 0, 0.9128], ["Pt", "2a", 0.8266, 0, 0.4136], ["Si", "2a", 0.5613, 0, 0.2824], ["Si", "2a", 0.5609, 0, 0.7789], ["Si", "2a", 0.7025, 0, 0.3531], ["Si", "2a", 0.702, 0, 0.8493], ["P", "2a", 0.8822, 0, 0.1908], ["P", "2a", 0.8818, 0, 0.6914]], "relaxed_in": "r²SCAN", "starting_structure": "a calculated one, made by putting other elements into a structure from the Materials Project or the Crystallography Open Database and relaxing it with the learned potential PET-OMat"}, "values": {"mean_charges_e": {"Ce": 1.69, "Pt": -1.11, "Si": 0.7, "P": -0.33}, "charges_of_unlike_sites_e": {"Pt1": -1.15, "Pt2": -1.15, "Pt3": -1.08, "Pt4": -1.07, "Pt5": -1.06, "Pt6": -1.24, "Pt7": -1.08, "Pt8": -1.07}, "mean_basin_volumes_Å3": {"Ce": 19.2, "Pt": 22.9, "Si": 12.1, "P": 15.3}}, "ground_state": {"method": "r²SCAN", "program": "our DFT code", "energy_above_hull_meV_per_atom": 2, "magnetic_order": "ferrimagnetic", "kind_of_order_is_decided_in_this_method": false}, "notes_on_the_results": {"notes": ["The remaining notes are on the crystal's structure and ground state.", "The crystal's relaxation began in space group I-4m2 with 9 atoms in the primitive cell, and didn't keep that symmetry.", "Against the structure on which the magnetic orders were first compared, the lowest one's relaxation shifts atoms by up to 0.18 Å."]}, "run_times": {"this_property": ["Our DFT code, r²SCAN single point with Bader charges, with its SCF unconverged (18 atoms, 288 k-points, spin-polarised): 9.1 min on 16 vCPUs (AMD EPYC).", "Our DFT code, r²SCAN single point with Bader charges (18 atoms, 288 k-points, spin-polarised): 9.8 min on 32 vCPUs (AMD EPYC).", "Together these used 7.6 vCPU-hours."]}}